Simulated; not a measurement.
{"formula": "PtRh2Te2", "space_group": "Ibam", "property": "electric field gradients and quadrupole couplings", "method": {"name": "r²SCAN", "program": "dft", "known_error": "These runs use's own PAW data, which differ from the ground state's."}, "notes": ["The gradients are for atoms at rest. Vzz is the tensor's principal value of largest size.", "Spin–orbit coupling is left out, which can move the gradients at and beside Pt and Te. In our tests it moved some heavy elements' by next to nothing, and Bi's in Bi₂Se₃ by over half.", "We haven't compared a gradient at Pt with measurement, so the known error doesn't cover it."], "caution": "Some of these results are doubtful; see the notes after them.", "structure": {"cell": {"a": 6.567, "b": 10.808, "c": 5.299}, "sites": [["Pt", "4a", 0, 0, 0.25], ["Rh", "8j", 0.1292, 0.3893, 0], ["Te", "8j", 0.249, 0.652, 0]], "relaxed_in": "r²SCAN", "starting_structure": "a calculated one from the Alexandria database"}, "values": {"sites": {"Pt": {"Vzz_1e21_V_per_m2": -22.3, "asymmetry": 0.4, "Vzz_axis": "along c (towards a neighbouring Pt)"}, "Rh": {"Vzz_1e21_V_per_m2": 5.24, "asymmetry": 0.3}, "Te": {"Vzz_1e21_V_per_m2": -17.4, "asymmetry": 0.32}}}, "ground_state": {"method": "r²SCAN", "program": "dft", "energy_above_hull_meV_per_atom": 67, "magnetic_order": "none"}, "notes_on_the_results": {"notes": ["By Löwdin's projections in the DFT code, Pt's d orbitals hold 9.09 electrons, and dxy + dx²−y² − (dxz + dyz)/2 − dz² is +0.03, with z along the axis of Vzz. These counts move charge from anions to cations, so they compare only between sites with like neighbours, and to about 0.03 electron. A positive imbalance makes Vzz more positive, but uneven p orbitals, which aren't counted, often outweigh it.", "The gradient at Pt is what is left of large parts that cancel.", "At Rh and Te, a coarser mesh of k-points may change the gradient by up to a quarter, or by 0.04 × 10²¹ V/m² where it is small."]}, "run_times": {"this_property": ["r²SCAN single point with electric field gradients (10 atoms, 2,048 k-points): 19 s on 16 vCPUs (Intel Xeon).", "r²SCAN single point with electric field gradients on a coarser k-mesh as a check (10 atoms, 960 k-points): 66 s on 4 vCPUs (Intel Xeon).", "r²SCAN single point (10 atoms, 576 k-points): 43 s on 4 vCPUs (AMD EPYC).", "Together these used 12 vCPU-minutes."]}}